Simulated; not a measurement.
{"formula": "SrBi5O9", "space_group": "P1", "property": "plasma frequency and Fermi velocity", "method": {"name": "r²SCAN+rVV10", "program": "The DFT code and BoltzTraP2 26.3.1", "known_error": "In our tests on 28 metals, its plasma frequencies missed the measured ones by 13% in the median and were mostly too high, most of all in the magnets Fe and FeSn, at 1.7 and 2.6 times the measured."}, "notes": ["BoltzTraP2 interpolated the bands from 1146 irreducible k-points. The sums over the Fermi surface are at 300 K, without spin–orbit coupling. The plasma frequency is Drude's, unscreened. All electrons are taken to have one mean free path λ, which isn't calculated. Correlations that make electrons heavier are left out."], "caution": "Some of these results are doubtful; see the notes after them.", "values": {"plasma_frequency_eV": 1.53, "rms_fermi_velocity_1e5_m_per_s": 5.85, "resistivity_times_mean_free_path_1e-16_ohm_m2": 123, "lowest_plasma_frequency_eV": 0.07, "highest_plasma_frequency_eV": 2.62, "resistivity_times_mean_free_path_along_best_axis_1e-16_ohm_m2": 41.8, "resistivity_times_mean_free_path_along_worst_axis_1e-16_ohm_m2": null}, "structure": {"cell": {"a": 4.01, "b": 6.848, "c": 10.253, "alpha": 68.67, "beta": 79.32, "gamma": 89.12}, "sites": [["Sr", "1a", 0, 0, 0], ["Bi", "1a", 0.2619, 0.561, 0.6375], ["Bi", "1a", 0.3793, 0.0172, 0.3161], ["Bi", "1a", 0.5051, 0.5062, 0.9607], ["Bi", "1a", 0.6658, 1.0379, 0.6505], ["Bi", "1a", 1.0003, 0.5045, 0.3151], ["O", "1a", 0.0708, 0.5998, 0.0886], ["O", "1a", 0.1377, 0.3935, 0.8586], ["O", "1a", 0.1962, 1.0276, 0.5853], ["O", "1a", 0.4422, 0.1608, 0.0956], ["O", "1a", 0.7286, 0.7825, 0.2795], ["O", "1a", 0.5698, 0.9602, 0.8663], ["O", "1a", 0.6504, 0.6882, 0.7029], ["O", "1a", 0.6802, 0.3831, 0.5758], ["O", "1a", 0.7623, 0.2184, 0.3268]], "relaxed_in": "r²SCAN+rVV10", "starting_structure": "a calculated one from the Alexandria database"}, "ground_state": {"method": "r²SCAN+rVV10", "program": "dft", "energy_above_hull_meV_per_atom": 105, "magnetic_order": "none"}, "notes_on_the_results": {"notes": ["The plasma frequency is 2.62 eV along a, 0.36 along b and 0.07 normal to the ab plane, with a root mean square of 1.53. On their own k-mesh, these sums have 0.045 states per eV and atom at the Fermi level.", "The resistivity times λ is 41.8 × 10⁻¹⁶ Ω m² along a, 2300 along b and 61000 normal to the ab plane, with a harmonic mean of 123. A product of over 999 isn't given as a value, since it is only rough, and the k-mesh's noise can make it far too low.", "A plasma frequency under 0.2 eV may be mostly the k-mesh's noise.", "Its free electrons move almost only along one direction. Such a metal often opens a gap by a Peierls distortion, which needs a larger cell or less symmetry than the relaxation allows.", "The remaining notes are on the crystal's structure and ground state.", "The crystal's relaxation moved far from the starting structure.", "The crystal's strongest bonds, judged by their lengths, formed layers before its relaxation, and now form a three-dimensional network.", "Started from a learned potential's guess instead, DFT relaxes the crystal into another form, with space group P1 and 16.81 Å³ per atom, which is 23 meV per atom lower, and which the energy above the hull doesn't count.", "Another structure of this formula, one from the Materials Project in space group P1 too but with its atoms arranged differently, lies 10 meV per atom below the crystal.", "The ground state's Fermi level lies about 0.9 eV above a gap of about 0.4 eV, with 1 electron between them for every 15 atoms."]}, "run_times": {"this_property": ["r²SCAN+rVV10 single point with band energies, 5 runs (15 atoms, 180 k-points): from 39 s (bands at 148 k-points) to 81 s (bands at 1,146 k-points) on 16 vCPUs (AMD EPYC), summing to 4.6 min.", "BoltzTraP2, band interpolation and Boltzmann transport, 3 runs (15 atoms, 1 band): from 2 s (148 irreducible k-points) to 4 s (1,146 irreducible k-points) on 4 vCPUs (Intel Xeon), summing to 8 s.", "Together these used 74 vCPU-minutes."]}}